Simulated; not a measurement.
{"formula": "Ta4Co5As5", "space_group": "I-4", "property": "point defect", "of": {"defect": "C on As's site", "site": ["As", "8g", 0.0946, 0.2124, 0.7512]}, "method": {"name": "r²SCAN supercell at one k-point, searched from several starting structures in PBEsol, corrected for its size, and set against HSE06's band edges", "program": "VASP 6.6.1, with our DFT code for the band edges and the permittivity, and pydefect 0.10.1 for the correction", "known_error": "Twenty-four acceptors' levels were 0.26 eV from measured ones on average, and mostly too deep; formation energies were 0.5 eV off for Schottky and Frenkel pairs, nearly all in halides, and a like calculation of neutral oxygen vacancies was 0.8 eV off."}, "notes": ["Charges from +1 to −1 were calculated, in a supercell of 56 atoms whose images lie 10.5 Å apart. There, at one mean-value k-point, away from Γ, VASP relaxed twelve defect structures with PBEsol, and then, with r²SCAN, the best at each charge that the defect held. A relaxation stops, often at its first step in the second functional, once it is predicted to gain under 4 meV more in the first or 8 meV in the second, and that gain is counted. One that runs out of steps may have up to 50 meV left. The size correction (after Kumagai and Oba) uses a static permittivity of 25. Of two sites it is on the one that is lowest at a charge of −1, by 0.30 eV in PBEsol. Its other charges were started only there, and on another site its levels may differ.", "The remaining notes are on the crystal's structure and ground state.", "The gap in r²SCAN is typically 20 to 30% too narrow, by our tests."], "caution": "Some of these results are doubtful; see the notes after them.", "structure": {"cell": {"a": 8.854, "c": 5.656}, "sites": [["Ta", "8g", 0.0979, 0.2003, 0.2517], ["Co", "2a", 0, 0, 0], ["Co", "8g", 0.1061, 0.7095, 0.4876], ["As", "2c", 0, 0.5, 0.25], ["As", "8g", 0.0946, 0.2124, 0.7512]], "relaxed_in": "r²SCAN", "starting_structure": "a calculated one from the Open Quantum Materials Database"}, "values": {"host_band_gap_eV": 1.89, "stable_charges": [1, 0, -1], "transition_levels": [{"charges": "+1/0", "above_valence_band_eV": 0.56, "below_conduction_band_eV": 1.32}, {"charges": "0/-1", "above_valence_band_eV": 1.09, "below_conduction_band_eV": 0.79}], "formation_energy_with_fermi_level_at_valence_band_top_eV": {"+1": 3.75, "0": 4.32, "-1": 5.41}, "formation_energy_with_fermi_level_in_mid_gap_eV": 4.32, "growth_for_these_energies": {"favours_the_defect": "most", "chemical_potentials_from_elements_at_0_K_eV": {"C": -0.35, "As": -0.42}, "in_equilibrium_with": ["elemental Co", "solid CoAs₂ from the Materials Project", "solid TaC from the Materials Project"]}, "unpaired_electrons": {"+1": null, "0": 1, "-1": 0}, "capture_of_a_carrier": {"charge_before": -1, "captures": "hole", "zero_phonon_line_eV": 1.09, "relaxation_energy_eV": 0.28, "mean_phonon_energy_meV": 26, "huang_rhys_factor": 10.8, "classical_barrier_to_nonradiative_capture_eV": 0.59, "emission_peak_if_radiative_eV": 0.81, "emission_width_at_300_K_eV": 0.29}}, "ground_state": {"method": "r²SCAN", "program": "our DFT code", "energy_above_hull_meV_per_atom": 0, "magnetic_order": "none"}, "notes_on_the_results": {"notes": ["Aligned by the mean electrostatic potential, HSE06's valence-band top lies 0.51 eV below r²SCAN's, and its conduction-band bottom 0.03 eV above r²SCAN's, whose gap is 1.34 eV with the supercell's settings. These values leave out spin–orbit coupling, which narrows the ground state's gap by 0.02 eV. Unless it is said below, a deep level stays put while those edges move, so its depth changes by that edge's shift.", "At a charge of −1, it has 4 Co at 2.13 to 2.57 Å and 5 Ta at 2.54 to 2.77 Å, where As had 4 Co at 2.39 to 2.49 Å and 5 Ta at 2.80 to 2.90 Å, and lies 0.3 Å off the site. At a charge of 0, with one unpaired electron and 68% of the atoms' spin on one Co, it has 4 Co at 2.14 to 2.56 Å and 5 Ta at 2.54 to 2.78 Å, where As had 4 Co at 2.39 to 2.49 Å and 5 Ta at 2.80 to 2.90 Å, and lies 0.3 Å off the site. At a charge of +1, with two unpaired electrons and 73% of the atoms' spin on three Co, it has 3 Co at 2.09 to 2.17 Å and 5 Ta at 2.44 to 3.03 Å, where As had 4 Co at 2.39 to 2.49 Å and 5 Ta at 2.80 to 2.90 Å (of which 1 Co is now 3.16 Å away), and lies 0.4 Å off the site.", "At a charge of −1 the defect can capture a hole from the valence-band top, which frees 1.09 eV. The atoms then move, by 2.5 amu^½ Å in mass-weighted distance, and give 0.28 eV to phonons, so the emission peaks at 0.81 eV. Of that relaxation, 0.03 eV is the correction for the cell's size, mostly for the ions' polarisation beyond it. The motion and its forces are only those within the cell. By the forces that set off that motion, the phonons' mean energy is 26 meV, and so the Huang–Rhys factor is 11. That makes the band 0.20 eV wide at half its height in the cold, and 0.29 eV at 300 K. The two states' parabolas cross 0.59 eV up, which is the classical barrier to capture without light. Any error in HSE06's gap passes into these energies. Stiff modes rule the phonons' mean energy, so the Huang–Rhys factor is a lower bound. In our tests in GaN, this method's emission peaks were 0.15 to 0.9 eV too low.", "The spin isn't settled, since with no unpaired electrons the charge of +1 lies only about 0.05 eV higher than with two.", "Each charge's spin was chosen at a k-point that splits degenerate levels, and in PBEsol unless another came close there, so a higher one may be the true one. Only the nearest neighbours are listed, so longer bonds may be left out. HSE06 may make the gap of a non-magnetic compound of Co far too wide, as it does pyrite's by over 1 eV, so levels may lie nearer one edge or both than is given. The edges' error also passes into the formation energies of charged states, and of those with a shallow or localised carrier."]}, "run_times": {"this_property": ["Our DFT code, r²SCAN single point (14 atoms, 45 k-points): 15 s on 4 vCPUs (AMD EPYC).", "Our DFT code, HSE06 single point with band energies (14 atoms, 81 k-points, bands at 7 k-points): 3.9 min on 16 vCPUs (AMD EPYC).", "Our DFT code, r²SCAN single point with band energies (14 atoms, 5×5×5 k-mesh, bands at 4 k-points): 26 s on 4 vCPUs (AMD EPYC).", "Our DFT code, r²SCAN DFPT Γ-point phonons, permittivity and Born charges with their ground state (14 atoms, 96 k-points, further k-points of its own for the field's response): 77 s on 16 vCPUs (AMD EPYC).", "pydefect, finite-size charge corrections, 13 runs: 3 to 5 s each on 4 vCPUs (AMD EPYC), summing to 41 s.", "Its runs, timed or not, include those on the perfect crystal, and any on an element, but not those behind its hull of competing phases."]}}